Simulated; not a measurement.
{"material": "amorphous Ge₀.₅Si₀.₅O₁.₂₂N₀.₅₂ on 4H-SiC", "family": "amorphous insulators on GaN and silicon carbide", "design": {"channel": "4H-SiC", "host": "Si", "guest": "Ge", "share": 0.5, "nitrogen": 0.3}, "what": "one cell of amorphous Ge₀.₅Si₀.₅O₁.₂₂N₀.₅₂", "formula": "Ge21N22O51Si21", "method": "Quenched from the melt with the learned potential PET-MAD, which also gave the vibrations, and relaxed with its cell in r²SCAN (our DFT code). The gap with vibrations is from one snapshot, so its difference from the gap at rest is noisy. A gap is at Γ. It passes over one filled level for every 20 anions, and up to as many empty ones that are spread over fewer than ten atoms. The optical permittivity is from r²SCAN in VASP.", "check_against_measurements": {"summary": "Barriers for holes were compared with 18 photoemission values from three groups, mostly of simple oxides on GaN. A change of insulator within one group's values was 0.63 eV off, against 1.03 eV for predicting no change, but among the metal oxides alone it was hardly better than predicting no change. Barriers for electrons failed the same check (1.6 eV off, no better than no change), and oxynitrides, the interface's own dipole and the other properties are unchecked.", "properties": {"barrier for holes": {"bar": "missed, with an error in a change of 0.63 eV, where 0.5 was allowed and predicting no change gives 1.03", "least_change_taken_as_resolved": "0.65 eV"}}, "failed": {"barrier for electrons": "an error in a change of 1.63 eV, against a bar of 0.50 and 1.60 for predicting no change"}}, "known_limit": "Against 12 measured cases on GaN and SiC, ten of this method's conduction edges were within about 0.8 eV, as often high as low. MgO's was about 3 eV too low, and that of an oxide of Al and Ti 1.5 eV too high. So a change in the barrier for electrons between insulators was no better than predicting none.", "caveats": ["By our own rule, a cell is partly crystallised if its cations' strongest Bragg peak is over half a perfect crystal's. Glassy ones have 0.15 to 0.4 of it, and some lie between.", "The hybrid's gaps of these glasses can miss those of real films by about 2 eV either way. Silica's is 9.9 eV against a measured 8.9 (Afanas'ev and Stesmans, 2000), and MgO's barriers on GaN are 2.3 eV for holes and 0.1 for electrons, against a measured 1.2 and 2.8 (Supardan and colleagues, 2019)."], "quench_ps": 14.7, "partly_crystallised": false, "density_g_cm3": 3.351, "optical_permittivity_zz": 2.961, "gap_ev": {"r2scan": 3.134, "hse06": 4.179, "dielectric_dependent_pbe0": 5.753, "dielectric_dependent_pbe0_with_vibrations": 5.087}, "cations": {"Ge": {"anions_around": 4.0, "median_bond_angstrom": 1.794}, "Si": {"anions_around": 4.0, "median_bond_angstrom": 1.635}}, "largest_force_left_ev_angstrom": 0.045, "structure_from_learned_potential": {"lattice_angstrom": [[11.712, 0.0, 0.0], [0.0, 11.712, 0.0], [0.0, 0.0, 11.712]], "sites_fractional": [["N", 0.7849, 0.0335, 0.3719], ["O", 0.9448, 0.8926, 0.0276], ["O", 0.5243, 0.6179, 0.4429], ["N", 0.4061, 0.8086, 0.544], ["Ge", 0.126, 0.2058, 0.7472], ["Ge", 0.5365, 0.7384, 0.5366], ["Ge", 0.1635, 0.947, 0.353], ["Si", 0.7364, 0.4863, 0.3301], ["N", 0.0804, 0.3413, 0.3574], ["O", 0.7713, 0.7581, 0.0389], ["O", 0.6832, 0.329, 0.8984], ["Si", 0.4069, 0.1766, 0.138], ["O", 0.0428, 0.0889, 0.7105], ["O", 0.4709, 0.4024, 0.8207], ["Ge", 0.5362, 0.4124, 0.1511], ["Si", 0.435, 0.716, 0.0117], ["Ge", 0.3888, 0.7295, 0.7312], ["O", 0.8952, 0.7527, 0.4947], ["O", 0.1609, 0.883, 0.216], ["Ge", 0.766, 0.6897, 0.4869], ["O", 0.9576, 0.0794, 0.2048], ["Ge", 0.6781, 0.1864, 0.1185], ["O", 0.3566, 0.2309, 0.2551], ["Ge", 0.0927, 0.3564, 0.2121], ["O", 0.0196, 0.5749, 0.3949], ["N", 0.2173, 0.6393, 0.244], ["Ge", 0.178, 0.29, 0.015], ["O", 0.6769, 0.0438, 0.1384], ["O", 0.5545, 0.4654, 0.0155], ["O", 0.6167, 0.9032, 0.9343], ["N", 0.2808, 0.1746, 0.7469], ["O", 0.4997, 0.1278, 0.8942], ["O", 0.3633, 0.6038, 0.0444], ["Ge", 0.1628, 0.6192, 0.3942], ["O", 0.6655, 0.8006, 0.4908], ["N", 0.0515, 0.257, 0.1028], ["N", 0.1957, 0.419, 0.1106], ["O", 0.7248, 0.7372, 0.8212], ["O", 0.1225, 0.966, 0.8978], ["Si", 0.9674, 0.9738, 0.6866], ["Si", 0.7936, 0.0741, 0.5128], ["Si", 0.4213, 0.4714, 0.7121], ["O", 0.3592, 0.886, 0.3093], ["Si", 0.8859, 0.7965, 0.1096], ["N", 0.3529, 0.9718, 0.899], ["O", 0.4861, 0.1945, 0.6422], ["O", 0.4306, 0.0674, 0.4272], ["N", 0.2566, 0.8141, 0.7282], ["Si", 0.5902, 0.4335, 0.889], ["O", 0.0745, 0.2909, 0.6332], ["Si", 0.943, 0.161, 0.0964], ["Ge", 0.7021, 0.9524, 0.2617], ["Si", 0.5397, 0.4873, 0.4827], ["O", 0.8576, 0.9877, 0.6012], ["N", 0.9862, 0.7032, 0.1476], ["O", 0.2392, 0.5035, 0.4661], ["O", 0.3909, 0.7589, 0.8859], ["O", 0.6482, 0.5355, 0.8197], ["Si", 0.5899, 0.1018, 0.6647], ["Ge", 0.3784, 0.9262, 0.4565], ["O", 0.3374, 0.3783, 0.6409], ["Si", 0.4451, 0.9109, 0.2042], ["O", 0.8559, 0.4216, 0.3073], ["Si", 0.3537, 0.2285, 0.6335], ["O", 0.4263, 0.8184, 0.1046], ["O", 0.9537, 0.1016, 0.972], ["N", 0.8264, 0.868, 0.2263], ["O", 0.4386, 0.4057, 0.4353], ["Si", 0.6655, 0.6447, 0.736], ["O", 0.5694, 0.6925, 0.989], ["N", 0.2911, 0.2466, 0.4996], ["N", 0.2326, 0.9516, 0.5002], ["Si", 0.9356, 0.2868, 0.6128], ["Ge", 0.9135, 0.9726, 0.3015], ["O", 0.4144, 0.4628, 0.2161], ["O", 0.4314, 0.0408, 0.1511], ["Ge", 0.3147, 0.1533, 0.3785], ["O", 0.6592, 0.0877, 0.547], ["N", 0.313, 0.2062, 0.0215], ["O", 0.8156, 0.2332, 0.1001], ["O", 0.656, 0.4588, 0.2224], ["Ge", 0.9697, 0.4352, 0.4074], ["Ge", 0.2372, 0.8627, 0.8886], ["Si", 0.1915, 0.8419, 0.5972], ["Ge", 0.2934, 0.5344, 0.1573], ["Ge", 0.1288, 0.7507, 0.1474], ["Ge", 0.3457, 0.1271, 0.8883], ["N", 0.0497, 0.8718, 0.6275], ["N", 0.8995, 0.4145, 0.5485], ["N", 0.5409, 0.7074, 0.6902], ["Si", 0.7592, 0.4546, 0.5742], ["Ge", 0.5074, 0.9761, 0.8645], ["O", 0.8915, 0.2758, 0.7478], ["N", 0.0174, 0.9242, 0.3981], ["Si", 0.0137, 0.8146, 0.4976], ["N", 0.6736, 0.4383, 0.4543], ["N", 0.1439, 0.7392, 0.4914], ["O", 0.1975, 0.0888, 0.3147], ["O", 0.7026, 0.3682, 0.6658], ["N", 0.5432, 0.2531, 0.1331], ["Ge", 0.7457, 0.2765, 0.7734], ["O", 0.7611, 0.6213, 0.3536], ["O", 0.568, 0.8922, 0.2679], ["O", 0.9157, 0.9437, 0.8119], ["O", 0.3448, 0.5814, 0.7336], ["Si", 0.6736, 0.7742, 0.9455], ["O", 0.6853, 0.1438, 0.7567], ["O", 0.1997, 0.7735, 0.0079], ["Si", 0.9866, 0.9721, 0.9274], ["Si", 0.3125, 0.3923, 0.4904], ["O", 0.5377, 0.9831, 0.7148], ["O", 0.1219, 0.2855, 0.8756], ["O", 0.5209, 0.4856, 0.6201], ["O", 0.8713, 0.1905, 0.5333], ["N", 0.7429, 0.5983, 0.6156]]}, "structure_after_r2scan": {"lattice_angstrom": [[11.84, 0.136, -0.011], [0.136, 12.009, 0.107], [-0.011, 0.107, 11.292]], "sites_fractional": [["N", 0.7818, 0.0456, 0.3635], ["O", 0.9543, 0.8991, 0.0324], ["O", 0.5177, 0.6134, 0.4348], ["N", 0.4117, 0.8028, 0.5578], ["Ge", 0.1267, 0.1981, 0.7395], ["Ge", 0.5377, 0.7265, 0.5333], ["Ge", 0.1604, 0.947, 0.3552], ["Si", 0.7359, 0.4841, 0.3253], ["N", 0.0835, 0.3513, 0.3593], ["O", 0.7809, 0.7652, 0.0386], ["O", 0.6789, 0.3208, 0.9082], ["Si", 0.4095, 0.1747, 0.1376], ["O", 0.0494, 0.0831, 0.6974], ["O", 0.4727, 0.4036, 0.8235], ["Ge", 0.5297, 0.4069, 0.155], ["Si", 0.4431, 0.7189, 0.0152], ["Ge", 0.3908, 0.7302, 0.7241], ["O", 0.8851, 0.7616, 0.4842], ["O", 0.1741, 0.8806, 0.2183], ["Ge", 0.7668, 0.6848, 0.4818], ["O", 0.9666, 0.0878, 0.2087], ["Ge", 0.6784, 0.1935, 0.1009], ["O", 0.3587, 0.224, 0.2591], ["Ge", 0.0929, 0.3648, 0.208], ["O", 0.0139, 0.574, 0.4041], ["N", 0.2138, 0.6361, 0.2438], ["Ge", 0.1796, 0.2907, 0.0108], ["O", 0.678, 0.0527, 0.1192], ["O", 0.5505, 0.4672, 0.0183], ["O", 0.6172, 0.8965, 0.9306], ["N", 0.2807, 0.1699, 0.7435], ["O", 0.4957, 0.1172, 0.8997], ["O", 0.37, 0.6115, 0.0488], ["Ge", 0.1553, 0.6161, 0.3966], ["O", 0.6605, 0.789, 0.4811], ["N", 0.0523, 0.2647, 0.1013], ["N", 0.1954, 0.4227, 0.1014], ["O", 0.7267, 0.7276, 0.823], ["O", 0.1256, 0.9694, 0.8969], ["Si", 0.9655, 0.9771, 0.6828], ["Si", 0.7899, 0.0843, 0.5078], ["Si", 0.4204, 0.4736, 0.7124], ["O", 0.3723, 0.8877, 0.3183], ["Si", 0.8916, 0.8041, 0.1125], ["N", 0.3515, 0.9676, 0.8954], ["O", 0.4883, 0.203, 0.6493], ["O", 0.4178, 0.0625, 0.4533], ["N", 0.2502, 0.8049, 0.7328], ["Si", 0.5911, 0.4305, 0.8918], ["O", 0.0687, 0.2845, 0.6261], ["Si", 0.9474, 0.1695, 0.0964], ["Ge", 0.7038, 0.9651, 0.25], ["Si", 0.538, 0.4853, 0.4783], ["O", 0.8562, 0.9961, 0.5959], ["N", 0.9906, 0.7132, 0.1585], ["O", 0.2401, 0.5046, 0.4672], ["O", 0.4042, 0.762, 0.8831], ["O", 0.6572, 0.5274, 0.8257], ["Si", 0.5889, 0.107, 0.667], ["Ge", 0.3732, 0.9213, 0.4712], ["O", 0.3379, 0.3802, 0.6446], ["Si", 0.4503, 0.9138, 0.2052], ["O", 0.8567, 0.4235, 0.3016], ["Si", 0.3561, 0.2334, 0.6363], ["O", 0.4286, 0.8221, 0.106], ["O", 0.962, 0.1074, 0.9715], ["N", 0.8278, 0.8807, 0.2237], ["O", 0.4389, 0.4053, 0.4333], ["Si", 0.6686, 0.6368, 0.7394], ["O", 0.578, 0.6932, 0.0026], ["N", 0.2922, 0.2524, 0.4995], ["N", 0.2264, 0.9364, 0.5053], ["Si", 0.9313, 0.2835, 0.6117], ["Ge", 0.9117, 0.9818, 0.2995], ["O", 0.4046, 0.4541, 0.2156], ["O", 0.4328, 0.0414, 0.1505], ["Ge", 0.3111, 0.1502, 0.3854], ["O", 0.6581, 0.1013, 0.5447], ["N", 0.3117, 0.2037, 0.0206], ["O", 0.818, 0.2342, 0.0976], ["O", 0.6508, 0.4549, 0.2206], ["Ge", 0.9677, 0.4372, 0.4078], ["Ge", 0.2373, 0.8637, 0.8871], ["Si", 0.1781, 0.8322, 0.6032], ["Ge", 0.2911, 0.5355, 0.1526], ["Ge", 0.1317, 0.7539, 0.1503], ["Ge", 0.3435, 0.1196, 0.8894], ["N", 0.0384, 0.8663, 0.6301], ["N", 0.8951, 0.411, 0.5505], ["N", 0.5443, 0.6939, 0.6914], ["Si", 0.7572, 0.4524, 0.5765], ["Ge", 0.5049, 0.97, 0.8644], ["O", 0.8889, 0.2648, 0.7514], ["N", 0.0152, 0.9244, 0.3954], ["Si", 0.0052, 0.813, 0.4943], ["N", 0.6726, 0.4381, 0.4531], ["N", 0.1322, 0.734, 0.4949], ["O", 0.1968, 0.0862, 0.3206], ["O", 0.7021, 0.3665, 0.6712], ["N", 0.5409, 0.2526, 0.1337], ["Ge", 0.7447, 0.2702, 0.7783], ["O", 0.7612, 0.6154, 0.3469], ["O", 0.5765, 0.9005, 0.2611], ["O", 0.9154, 0.9564, 0.8141], ["O", 0.3467, 0.5842, 0.7304], ["Si", 0.6773, 0.7717, 0.9487], ["O", 0.6835, 0.1427, 0.764], ["O", 0.2008, 0.7725, 0.0062], ["Si", 0.9917, 0.98, 0.9296], ["Si", 0.3132, 0.3938, 0.4881], ["O", 0.5385, 0.9884, 0.7104], ["O", 0.1214, 0.2806, 0.8678], ["O", 0.5212, 0.4831, 0.6199], ["O", 0.8671, 0.1951, 0.5271], ["N", 0.7458, 0.5932, 0.615]]}, "run_times": ["r²SCAN and HSE06 on the channel's crystal in our DFT code (8 atoms): 8 s on 16 vCPUs (Intel Xeon).", "melt, quench and vibrations of the glass with PET-MAD, 6 runs (115 atoms): 1,892 to 2,692 s each on 4 vCPUs (AMD EPYC).", "r²SCAN relaxation of the glass in our DFT code, 4 runs (115 atoms): 152 to 1,312 s each on 16 vCPUs (AMD EPYC, Intel Xeon).", "levels of the glass in our DFT code, once with HSE06 and twice with dielectric-dependent PBE0, 4 runs (115 atoms): 278 to 734 s each on 16 vCPUs (AMD EPYC, Intel Xeon).", "r²SCAN relaxation of the glass in our DFT code, with no result, 2 runs: 545 to 793 s each on 16 vCPUs (AMD EPYC, Intel Xeon).", "melt and quench of the insulator on the channel with PET-MAD, 10 runs (288 atoms): 739 to 2,581 s each on 16 vCPUs (AMD EPYC, Intel Xeon).", "r²SCAN relaxation of the stack in our DFT code, 10 runs (384 atoms): 263 to 826 s each on 16 vCPUs (AMD EPYC, Intel Xeon)."]}